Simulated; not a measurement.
{"formula": "YPtSn2", "space_group": "Cmcm", "property": "Mössbauer parameters", "of": {"nucleus": "119Sn"}, "method": {"name": "r²SCAN", "program": "dft", "known_error": "In our tests its isomer shifts missed 27 measured ones by 0.12 mm/s on average, and its splittings were typically a quarter off, and too large for tin(II)."}, "notes": ["The parameters are for atoms at rest. Velocities are for the γ ray of 23.87 keV. The splitting has the sign of eQVzz, for the excited level's tabulated quadrupole moment Q of −132 mb (Stone, IAEA, INDC(NDS)-0833, 2021). A site's number counts its element's sites in the structure's order.", "The isomer shift is against CaSnO₃ or SnO₂, from the density at the nucleus by a straight line that is fitted to the measured shifts of 27 sites. How well it ranks similar crystals hasn't been tested.", "Spin–orbit coupling is left out, which can move the gradients at and beside Pt and Sn. In our tests it moved some heavy elements' by next to nothing, and Bi's in Bi₂Se₃ by over half.", "The remaining notes are on the crystal's structure and ground state.", "r²SCAN puts grey tin, the reference for Sn, about 0.1 eV per atom too far below white tin, the metal (against the real difference in Mehl et al., arXiv:2010.07168). So a metal's formation energy can be about 0.1 eV too high for each Sn atom, as our fit to measured intermetallics also finds, with a wide scatter. That changes its energy above the hull only where elemental Sn is a competing phase."], "caution": "The crystal's structure or ground state is in some doubt; see the notes after the results.", "values": {"sites": {"Sn1": {"isomer_shift_mm_per_s": 1.76, "quadrupole_splitting_mm_per_s": -1.01, "Vzz_1e21_V_per_m2": 11.4, "asymmetry": 0.64, "Vzz_axis": "along c"}, "Sn2": {"isomer_shift_mm_per_s": 1.57, "quadrupole_splitting_mm_per_s": 0.95, "Vzz_1e21_V_per_m2": -11.2, "asymmetry": 0.39, "Vzz_axis": "along b"}}, "mean_isomer_shift_mm_per_s": 1.67}, "structure": {"cell": {"a": 4.246, "b": 19.618, "c": 4.546}, "sites": [["Y", "4c", 0, 0.1054, 0.25], ["Pt", "4c", 0, 0.3299, 0.25], ["Sn", "4c", 0, 0.4605, 0.25], ["Sn", "4c", 0, 0.7458, 0.25]], "relaxed_in": "r²SCAN", "starting_structure": "a guess, made by putting other elements into a structure that a learned potential had relaxed, and scaling its cell"}, "ground_state": {"method": "r²SCAN", "program": "dft", "energy_above_hull_meV_per_atom": 148, "magnetic_order": "none"}, "notes_on_the_results": {"notes": ["By Löwdin's projections, Sn1's valence shell holds 1.34 s and 3.01 p electrons, of which the p orbital along the axis of Vzz holds 0.87 electrons, and the two across it 1.07 each on average; Sn2's valence shell holds 1.35 s and 2.83 p electrons, of which the p orbital along the axis of Vzz holds 1.09 electrons, and the two across it 0.87 each on average. These counts move charge from anions to cations, so they compare only between sites with like neighbours, and to about 0.03 electron. In our tests such counts followed large changes of a gradient, but not always those of about 10%. In a few test crystals an s electron was worth about +3.6 mm/s of shift, and a p electron −0.4.", "The remaining notes are on the crystal's structure and ground state.", "Another structure of this formula, one built by analogy with a form of YPtGe₂, in space group Immm, lies 70 meV per atom below the crystal."]}, "run_times": {"this_property": ["r²SCAN single point with electric field gradients, 2 runs (8 atoms): 13 s (1,050 k-points) and 21 s (2,160 k-points) on 16 vCPUs (AMD EPYC).", "r²SCAN single point (8 atoms, 560 k-points): 39 s on 4 vCPUs (AMD EPYC).", "Together these used 12 vCPU-minutes."]}}